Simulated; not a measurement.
{"formula": "La2SbS", "space_group": "R-3m", "property": "relaxed structure and formation energy", "method": {"name": "r²SCAN+rVV10", "program": "dft"}, "notes": ["A learned potential took the relaxation's first steps, and DFT finished it. No distortion of lower symmetry was looked for, except any that an order of spins or orbitals brings, so the crystal may be unstable against one.", "The values with spin–orbit coupling rest on a further run, with no atom moved. All the others leave it out.", "The hull is built from a list of measured and predicted phases of these elements, in the same method. Most of those were relaxed by a learned potential and then loosely by DFT, which in a few left the potential's cell as it was.", "The states at the Fermi level are averaged over about 0.1 eV.", "The formation energy is relative to double hcp La, rhombohedral Sb and orthorhombic S₈.", "Our list of phases has no other structure of this formula, so none was compared."], "structure": {"cell": {"a": 4.399, "c": 21.365}, "sites": [["La", "6c", 0, 0, 0.2433], ["Sb", "3a", 0, 0, 0], ["S", "3b", 0, 0, 0.5]], "relaxed_in": "r²SCAN+rVV10", "before_relaxation": {"source": "a calculated one from the Alexandria database", "space_group": "R-3m", "cell": {"a": 4.403, "c": 21.503}, "sites": [["La", "6c", 0, 0, 0.2428], ["Sb", "3a", 0, 0, 0], ["S", "3b", 0, 0, 0.5]]}}, "values": {"formation_energy_eV_per_atom": -1.954, "energy_above_hull_meV_per_atom": 39, "cohesive_energy_eV_per_atom": 5.54, "band_gap_eV": 0.0, "states_at_fermi_level_per_eV_per_atom": 0.45, "unenhanced_sommerfeld_coefficient_mJ_per_K2_per_mol_of_atoms": 1.06, "density_g_per_cm3": 6.0, "volume_Å3_per_atom": 29.84, "magnetic_order": "none", "formation_energy_with_spin_orbit_eV_per_atom": -1.956, "band_gap_with_spin_orbit_eV": 0.0, "states_at_fermi_level_with_spin_orbit_per_eV_per_atom": 0.45, "dimensions_of_bonding": 3, "is_polar": false, "nearest_neighbours_Å": {"La–S": 3.02, "La–Sb": 3.19}, "neighbours": {"La": "3 S at 3.02 Å and 3 Sb at 3.19 Å", "Sb": "6 La at 3.19 Å [octahedron]", "S": "6 La at 3.02 Å [SLa₆ octahedron, angles 87 to 93°]"}, "lowest_mixture_of_other_formulas": [{"formula": "LaS", "space_group": "Fm-3m", "share_of_atoms": 0.5, "formation_energy_eV_per_atom": -2.466, "structure_is_from": "the Materials Project"}, {"formula": "LaSb", "space_group": "Fm-3m", "share_of_atoms": 0.5, "formation_energy_eV_per_atom": -1.52, "structure_is_from": "the Materials Project"}], "energy_above_that_mixture_meV_per_atom": 39}, "notes_on_the_results": {"notes": ["Through its 3 S, La shares edges with 3 La, and corners with 9 La (La–S–La 93 to 180°). That count leaves out Sb.", "The relaxed crystal is itself among the listed phases, one from Alexandria.", "No lower state came from starting with parallel spins. The first, coarse run had moments, which died in the relaxation."], "on_the_method": {"known_error": "On compounds with a large volume per atom in our tests, it missed measured formation enthalpies by 0.06 eV per atom and volumes by 1.7% on average. Its competing phases and elements may have used any of our builds. Put on one zero, their energies agreed within 0.13 meV per atom in nine of ten, but about one magnetic run in fifty ended in another state."}}, "run_times": {"relaxation_and_ground_state": ["The learned potential PET-MAD, first guess at the structure, which DFT may not use (4 atoms): 10 s on 4 vCPUs (Intel Xeon).", "r²SCAN+rVV10 single point, 4 runs (4 atoms): from 7 s (256 k-points, light settings) to 10 s (256 k-points, spin-polarised, light settings) on 4 vCPUs (AMD EPYC), summing to 35 s.", "r²SCAN+rVV10 relaxation, 3 runs (4 atoms, 4 steps): from 9 s (392 k-points, spin-polarised) to 13 s (2,048 k-points) on 16 vCPUs (AMD EPYC), summing to 32 s.", "r²SCAN+rVV10 single point with band energies (4 atoms, 392 k-points, bands at 180 k-points): 13 s on 4 vCPUs (AMD EPYC).", "r²SCAN+rVV10 single point with density of states (4 atoms, 1,323 k-points): 8 s on 16 vCPUs (AMD EPYC).", "r²SCAN+rVV10+SOC single point with density of states (4 atoms, 1,323 k-points): 21 s on 16 vCPUs (AMD EPYC).", "Together these used 20 vCPU-minutes."]}}